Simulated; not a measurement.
{"formula": "HfCrB2", "space_group": "Amm2", "property": "magnetic ground state among collinear orders", "method": {"name": "r²SCAN", "program": "dft", "known_error": "On metals of V to Ni other than oxides and halides in our tests, it told rightly whether a magnet has a net moment or is an antiferromagnet in 82 of 96, made strong magnets' net moments 14% too large on average, and gave moments to 13 of 22 that have no magnetic order. Its competing phases and elements may have used any of our builds. Put on one zero, their energies agreed within 0.13 meV per atom in nine of ten, but about one magnetic run in fifty ended in another state."}, "notes": ["The values leave out spin–orbit coupling.", "r²SCAN puts the magnetic metals Cr, Fe and Co too low in energy beside many of their compounds, so one that has been made can seem unstable, most of all where that element is among its competing phases."], "caution": "Some of these results are doubtful; see the notes after them.", "values": {"magnetic_order": "none", "kind_of_order_is_decided_in_this_method": true, "net_moment_μB_per_formula_unit": 0.0}, "structure": {"cell": {"a": 3.073, "b": 3.14, "c": 8.7}, "sites": [["Hf", "2a", 0, 0, 0], ["Cr", "2b", 0.5, 0, 0.288], ["B", "2a", 0, 0, 0.7165], ["B", "2b", 0.5, 0, 0.6142]], "relaxed_in": "r²SCAN", "starting_structure": "a guess, made by putting other elements into a known structure and scaling its cell"}, "ground_state": {"method": "r²SCAN", "program": "dft", "energy_above_hull_meV_per_atom": 227}, "notes_on_the_results": {"notes": ["No lower state came from starting with parallel or opposed spins.", "The ground state's bands, in r²SCAN, touch or overlap only slightly, and that functional can close a real gap."]}}